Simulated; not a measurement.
{"formula": "Eu6TeO12", "space_group": "R-3", "property": "effective masses", "method": {"name": "r²SCAN without spin–orbit coupling or phonons, as the bare bands' conductivity masses, averaged over each edge's carriers at 300 K", "program": "The DFT code and BoltzTraP2 26.3.1"}, "notes": ["A carrier's mass is the harmonic mean over directions.", "The distance to the next band is the least at one k-point, among the states within 0.1 eV of the edge.", "A density-of-states mass is that of one band with both spins which would hold as many carriers.", "Spin–orbit coupling on its heavy atoms can change the masses markedly.", "The moments are held in their order, which a real crystal may have lost at 300 K. Another order, even of nearly the same energy, can halve or double a heavy mass.", "The remaining notes are on the crystal's structure and ground state.", "r²SCAN puts Eu's filled 4f levels too high, which narrows the gap of a compound of divalent Eu or closes it, and its volume can be 5% too small. It also binds trivalent Eu too weakly, by about 0.6 eV for each Eu atom beyond its usual error, in our test against measurement.", "Beside the open 4f shell of trivalent Ce, Eu or Yb, the gap in r²SCAN usually opens at the 4f levels, and was 4 to 8 times too narrow in our tests on five oxides.", "r²SCAN can choose the wrong magnetic order, or give one to a crystal that really has none."], "caution": "Some of these results are doubtful; see the notes after them.", "values": {"electron_mass_mₑ": 9.6, "electron_masses_by_direction_mₑ": {"in the ab plane": 7.4, "along c": 25}, "electron_density_of_states_mass_mₑ": 6.8, "effective_density_of_conduction_states_at_300_K_per_cm3": 4.4e+20, "conduction_bottom_at": "Γ", "distance_to_the_next_conduction_band_of_its_spin_eV": 0.01, "distance_to_the_conduction_bottom_of_the_other_spin_eV": 2.51, "hole_mass_mₑ": 6.4, "hole_masses_by_direction_mₑ": {"in the ab plane": 14, "along c": 3.0}, "hole_density_of_states_mass_mₑ": 6.0, "effective_density_of_valence_states_at_300_K_per_cm3": 3.7e+20, "valence_top_at": "Γ", "distance_to_the_next_valence_band_of_its_spin_eV": 0.0, "distance_to_the_valence_top_of_the_other_spin_eV": 1.25}, "structure": {"cell": {"a": 9.94, "c": 9.584}, "sites": [["Eu", "18f", 0.0459, 0.2556, 0.6495], ["Te", "3a", 0, 0, 0], ["O", "18f", 0.0325, 0.2262, 0.4023], ["O", "18f", 0.0443, 0.1834, 0.8914]], "relaxed_in": "r²SCAN", "starting_structure": "a guess, made by putting other elements into another crystal's structure, and relaxing or resizing it with learned potentials"}, "ground_state": {"method": "r²SCAN", "program": "dft", "energy_above_hull_meV_per_atom": 0, "magnetic_order": "ferromagnetic"}, "notes_on_the_results": {"notes": ["The gap of these bands, 0.26 eV, is well under HSE06's, 3.21, so their edges may be other states than the real ones, or have other shapes.", "The remaining notes are on the crystal's structure and ground state.", "Its Eu has a moment of about 6 μB, which marks it as trivalent, or nearly so. The real trivalent ion has no moment in its ground state, since its orbital moment, which is left out here, cancels its spin. r²SCAN also puts its one empty majority-spin 4f level at or just above the Fermi level, which closes any real gap or makes it far too narrow."], "on_the_method": {"known_error": "We have no test on magnets or on bands as narrow as its electrons' and holes', whose masses depend strongly on the functional, and whose real carriers often hop as small polarons."}}, "run_times": {"this_property": ["r²SCAN single point with band energies, 9 runs (19 atoms, 192 k-points, spin-polarised): from 26 s (bands at 1 k-point) to 2.3 min (bands at 160 k-points) on 16 vCPUs (Intel Xeon), summing to 12 min.", "BoltzTraP2, band interpolation and Boltzmann transport (19 atoms, 13 bands, 363 irreducible k-points): 8 s on 4 vCPUs (AMD EPYC).", "Together these used 3.1 vCPU-hours."]}}